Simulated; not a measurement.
{"formula": "AlSnSe2", "space_group": "I4/mcm", "property": "orbital make-up of the electronic states", "method": {"name": "r²SCAN+rVV10, with Löwdin's projections of the states", "program": "our DFT code", "known_error": "In our tests on 61 crystals, our DFT code and VASP agreed within 0.05 eV on a centre and 1 point on a share nine times in ten, but another choice of orbitals often changes a share by 10 to 60% of itself, and typically moves a centre by 0.1 eV, or by 0.3 for an early metal's d and 0.7 for a metal's p."}, "notes": ["Our DFT code projects the states on free atoms' orbitals, made orthogonal by Löwdin's method, and our own script averages over energy, so counts and shares are approximate.", "A shell's centre is the mean energy of the middle 80% of its filled states, over all its element's atoms, and its marks are the means around their 10% and 90% points. Its count includes its share of the bonds, so a formally empty shell has one too.", "Energies are from the Fermi level, and states are counted down to −17 eV. A shell may have gaps between its marks, so its centre is a mean and needn't be a level. Weight in a distant band can pull a mark far out, and the centre too.", "Densities of states are of both spins, and are converged to about 5%, except beside narrow peaks and in dips. Those at the Fermi level are averaged over about 0.1 eV, so beside a steep edge they take in its tail.", "The rest of the states lies in shells that aren't named, such as most elements' outer s, or in no orbital, as between the atoms.", "These states are calculated without spin–orbit coupling, which would split Se 4p and Sn 5p."], "values": {"filled_shells": {"Al 3p": {"electrons_per_atom": 1.7, "centre_eV": null, "lower_mark_eV": null, "upper_mark_eV": -3.9}, "Sn 5s": {"electrons_per_atom": 1.8, "centre_eV": -7.24, "lower_mark_eV": -9.3, "upper_mark_eV": -2.2}, "Sn 5p": {"electrons_per_atom": 2.0, "centre_eV": -4.08, "lower_mark_eV": null, "upper_mark_eV": -0.6}, "Se 4p": {"electrons_per_atom": 4.5, "centre_eV": -4.8, "lower_mark_eV": -7.4, "upper_mark_eV": -3.2}}, "states_at_the_fermi_level_per_eV_per_atom": 0.29, "mean_states_per_eV_per_atom_in_ranges_from_the_fermi_level": {"−1.5 to 0 eV": 0.1, "−0.3 to 0 eV": 0.19, "0 to 0.3 eV": 0.41, "0 to 1.5 eV": 0.4}, "shares_at_the_fermi_level_percent": {"Sn 5p": 66, "Al 3p": 7, "Se 4p": 7, "Sn 5s": 5, "the rest": 15}, "states_at_the_fermi_level_per_eV_per_atom_of_its_element": {"Al 3p": 0.079, "Sn 5s": 0.053, "Sn 5p": 0.77, "Se 4p": 0.04}}, "structure": {"cell": {"a": 8.138, "c": 6.295}, "sites": [["Al", "4b", 0, 0.5, 0.25], ["Sn", "4c", 0, 0, 0], ["Se", "8h", 0.1591, 0.6591, 0]], "relaxed_in": "r²SCAN+rVV10", "starting_structure": "a calculated one from the Alexandria database"}, "ground_state": {"method": "r²SCAN+rVV10", "program": "our DFT code", "energy_above_hull_meV_per_atom": 75, "magnetic_order": "none"}, "repeats": [{"of": "the analysis of the shells", "report": ["Where the record gives no value, any figure that this repeat has for it isn't a value either.", "Our own script projected VASP's r²SCAN+rVV10 states of our DFT code's structure on free atoms' orbitals, made orthogonal by Löwdin's method, so counts and shares are approximate.", "Filled states per atom, of the shells that this analysis covers, with their centre, and in brackets their mean energies around the 10% and the 90% mark: Al 3p, 1.6 electrons at −8.12 eV (−15.15 to −3.85); Sn 5s, 1.8 electrons at −7.23 eV (−9.34 to −2.19); Sn 5p, 2.0 electrons at −4.08 eV (−9.73 to −0.62); Se 4p, 4.5 electrons at −4.81 eV (−7.45 to −3.16).", "Energies are from the Fermi level, and states are counted down to −17 eV. A shell may have gaps between its marks, and a little weight in a distant band can pull either one far out."]}, {"of": "the analysis of the Fermi level", "report": ["Where the record gives no value, any figure that this repeat has for it isn't a value either.", "Our own script projected VASP's r²SCAN+rVV10 states of our DFT code's structure on free atoms' orbitals, made orthogonal by Löwdin's method, so counts and shares are approximate.", "States at the Fermi level, per eV and per atom of each element: Al 3p 0.082, Sn 5s 0.056, Sn 5p 0.780 and Se 4p 0.040. So the states there are 7% Al 3p, 5% Sn 5s, 66% Sn 5p, 7% Se 4p and 15% in other orbitals.", "All the states, of both spins, per eV and atom: 0.294 at the Fermi level. Below it they average 0.192 over 0.3 eV and 0.104 over 1.5 eV, and above it 0.414 and 0.402.", "Within 1.5 eV of the Fermi level, and averaged over about 0.1 eV, that density is highest (0.55) at the upper end of that range. It is lowest (0.066) at −0.60 eV."]}], "notes_on_the_results": {"notes": ["Part of Al 3p lies far down, among the s bands, which pull its lower mark down to −15.1 eV, and can pull its centre too, which comes out at −8.14 eV, so neither is given as a value.", "Part of Sn 5p lies far down, among the s bands, which pull its lower mark down to −9.8 eV, so that isn't given as a value.", "Within 1.5 eV of the Fermi level the density of states, per eV and atom and averaged over about 0.1 eV, is highest (0.55) at the upper end of that range. Within 1.5 eV of the Fermi level it is lowest (0.066) at −0.60 eV."]}, "run_times": {"this_property": ["Our DFT code, r²SCAN+rVV10 single point with density of states (8 atoms, 7×7×7 k-mesh, 13×13×13 k-mesh for the density of states): 20 s on 16 vCPUs (AMD EPYC)."]}}